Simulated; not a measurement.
{"material": "amorphous InYO₃ on GaN", "family": "amorphous insulators on GaN and silicon carbide", "design": {"channel": "GaN", "host": "Y", "guest": "In", "share": 0.5, "nitrogen": 0}, "what": "one periodic stack of amorphous InYO₃ and GaN(0001), with two interfaces", "formula": "Ga120In22Y22H18N120O75", "method": "Quenched from the melt with the learned potential PET-MAD, and partly relaxed in r²SCAN with the channel's inner planes held. The barriers use this stack's line-up, HSE06 edges for the channel, and dielectric-dependent PBE0 edges for the vibrating glass. The channel is two mirrored halves, whose backs are capped with hydrogen and face each other across a gap.", "check_against_measurements": {"summary": "Barriers for holes were compared with 18 photoemission values from three groups, mostly of simple oxides on GaN. A change of insulator within one group's values was 0.63 eV off, against 1.03 eV for predicting no change, but among the metal oxides alone it was hardly better than predicting no change. Barriers for electrons failed the same check (1.6 eV off, no better than no change), and oxynitrides, the interface's own dipole and the other properties are unchecked.", "properties": {"barrier for holes": {"bar": "missed, with an error in a change of 0.63 eV, where 0.5 was allowed and predicting no change gives 1.03", "least_change_taken_as_resolved": "0.65 eV"}}, "failed": {"barrier for electrons": "an error in a change of 1.63 eV, against a bar of 0.50 and 1.60 for predicting no change"}}, "known_limit": "Against 12 measured cases on GaN and SiC, ten of this method's conduction edges were within about 0.8 eV, as often high as low. MgO's was about 3 eV too low, and that of an oxide of Al and Ti 1.5 eV too high. So a change in the barrier for electrons between insulators was no better than predicting none.", "caveats": ["By our own rule, a cell is partly crystallised if its cations' strongest Bragg peak is over half a perfect crystal's. Glassy ones have 0.15 to 0.4 of it, and some lie between.", "The hybrid's gaps of these glasses can miss those of real films by about 2 eV either way. Silica's is 9.9 eV against a measured 8.9 (Afanas'ev and Stesmans, 2000), and MgO's barriers on GaN are 2.3 eV for holes and 0.1 for electrons, against a measured 1.2 and 2.8 (Supardan and colleagues, 2019)."], "quench_ps": 13.8, "partly_crystallised": false, "strongest_bragg_peak_of_the_cations": 0.2, "barriers_ev": {"electrons": -0.775, "holes": 1.635}, "r2scan_gap_at_one_k_point_ev": 1.514, "largest_force_left_ev_angstrom": 0.075, "structure_from_learned_potential": {"lattice_angstrom": [[9.567, 5.524, 0.0], [-9.567, 5.524, 0.0], [0.0, 0.0, 47.212]], "sites_fractional": [["Ga", 0.9959, 0.4947, 0.5954], ["Ga", 0.1648, 0.8303, 0.5961], ["Ga", 0.9967, 0.9964, 0.594], ["Ga", 0.1624, 0.3287, 0.5936], ["Ga", 0.331, 0.6596, 0.5954], ["Ga", 0.3267, 0.1644, 0.595], ["Ga", 0.5007, 0.4958, 0.5937], ["Ga", 0.6638, 0.8283, 0.5934], ["Ga", 0.4971, 0.993, 0.5932], ["Ga", 0.6637, 0.3298, 0.5937], ["Ga", 0.8335, 0.6634, 0.5957], ["Ga", 0.8275, 0.1605, 0.5936], ["N", 0.1644, 0.6624, 0.5821], ["N", 0.3295, 0.9962, 0.5813], ["N", 0.1617, 0.1624, 0.5803], ["N", 0.3326, 0.496, 0.5807], ["N", 0.4961, 0.826, 0.5805], ["N", 0.4968, 0.3284, 0.5803], ["N", 0.6683, 0.6638, 0.5808], ["N", 0.8295, 0.9948, 0.5801], ["N", 0.6622, 0.1625, 0.5802], ["N", 0.8316, 0.4973, 0.5812], ["N", 0.9987, 0.829, 0.5813], ["N", 0.9951, 0.3299, 0.5805], ["Ga", 0.1665, 0.6663, 0.5402], ["Ga", 0.3324, 0.9995, 0.5399], ["Ga", 0.1663, 0.1662, 0.5393], ["Ga", 0.3334, 0.4998, 0.5395], ["Ga", 0.4993, 0.8321, 0.5393], ["Ga", 0.4994, 0.3324, 0.5394], ["Ga", 0.6674, 0.6663, 0.5395], ["Ga", 0.8331, 0.9995, 0.5392], ["Ga", 0.6662, 0.1663, 0.5392], ["Ga", 0.8334, 0.5, 0.5397], ["Ga", 0.0, 0.8325, 0.5399], ["Ga", 0.9994, 0.3333, 0.5395], ["N", 0.0, 0.5, 0.5257], ["N", 0.1667, 0.8333, 0.5257], ["N", 0.0, 0.0, 0.5257], ["N", 0.1667, 0.3333, 0.5257], ["N", 0.3333, 0.6667, 0.5257], ["N", 0.3333, 0.1667, 0.5257], ["N", 0.5, 0.5, 0.5257], ["N", 0.6667, 0.8333, 0.5257], ["N", 0.5, 0.0, 0.5257], ["N", 0.6667, 0.3333, 0.5257], ["N", 0.8333, 0.6667, 0.5257], ["N", 0.8333, 0.1667, 0.5257], ["Ga", 0.0, 0.5, 0.4843], ["Ga", 0.1667, 0.8333, 0.4843], ["Ga", 0.0, 0.0, 0.4843], ["Ga", 0.1667, 0.3333, 0.4843], ["Ga", 0.3333, 0.6667, 0.4843], ["Ga", 0.3333, 0.1667, 0.4843], ["Ga", 0.5, 0.5, 0.4843], ["Ga", 0.6667, 0.8333, 0.4843], ["Ga", 0.5, 0.0, 0.4843], ["Ga", 0.6667, 0.3333, 0.4843], ["Ga", 0.8333, 0.6667, 0.4843], ["Ga", 0.8333, 0.1667, 0.4843], ["N", 0.1667, 0.6667, 0.4707], ["N", 0.3333, 1.0, 0.4707], ["N", 0.1667, 0.1667, 0.4707], ["N", 0.3333, 0.5, 0.4707], ["N", 0.5, 0.8333, 0.4707], ["N", 0.5, 0.3333, 0.4707], ["N", 0.6667, 0.6667, 0.4707], ["N", 0.8333, 1.0, 0.4707], ["N", 0.6667, 0.1667, 0.4707], ["N", 0.8333, 0.5, 0.4707], ["N", 0.0, 0.8333, 0.4707], ["N", 1.0, 0.3333, 0.4707], ["Ga", 0.1667, 0.6667, 0.4293], ["Ga", 0.3333, 1.0, 0.4293], ["Ga", 0.1667, 0.1667, 0.4293], ["Ga", 0.3333, 0.5, 0.4293], ["Ga", 0.5, 0.8333, 0.4293], ["Ga", 0.5, 0.3333, 0.4293], ["Ga", 0.6667, 0.6667, 0.4293], ["Ga", 0.8333, 1.0, 0.4293], ["Ga", 0.6667, 0.1667, 0.4293], ["Ga", 0.8333, 0.5, 0.4293], ["Ga", 0.0, 0.8333, 0.4293], ["Ga", 1.0, 0.3333, 0.4293], ["N", 0.0, 0.5, 0.4157], ["N", 0.1667, 0.8333, 0.4157], ["N", 0.0, 0.0, 0.4157], ["N", 0.1667, 0.3333, 0.4157], ["N", 0.3333, 0.6667, 0.4157], ["N", 0.3333, 0.1667, 0.4157], ["N", 0.5, 0.5, 0.4157], ["N", 0.6667, 0.8333, 0.4157], ["N", 0.5, 0.0, 0.4157], ["N", 0.6667, 0.3333, 0.4157], ["N", 0.8333, 0.6667, 0.4157], ["N", 0.8333, 0.1667, 0.4157], ["Ga", 0.0, 0.5, 0.3742], ["Ga", 0.1667, 0.8333, 0.3742], ["Ga", 0.0, 0.0, 0.3742], ["Ga", 0.1667, 0.3333, 0.3742], ["Ga", 0.3333, 0.6667, 0.3742], ["Ga", 0.3333, 0.1667, 0.3742], ["Ga", 0.5, 0.5, 0.3742], ["Ga", 0.6667, 0.8333, 0.3742], ["Ga", 0.5, 0.0, 0.3742], ["Ga", 0.6667, 0.3333, 0.3742], ["Ga", 0.8333, 0.6667, 0.3742], ["Ga", 0.8333, 0.1667, 0.3742], ["N", 0.1667, 0.6667, 0.3607], ["N", 0.3333, 1.0, 0.3607], ["N", 0.1667, 0.1667, 0.3607], ["N", 0.3333, 0.5, 0.3607], ["N", 0.5, 0.8333, 0.3607], ["N", 0.5, 0.3333, 0.3607], ["N", 0.6667, 0.6667, 0.3607], ["N", 0.8333, 1.0, 0.3607], ["N", 0.6667, 0.1667, 0.3607], ["N", 0.8333, 0.5, 0.3607], ["N", 0.0, 0.8333, 0.3607], ["N", 1.0, 0.3333, 0.3607], ["H", 0.3333, 1.0, 0.3391], ["H", 0.1667, 0.1667, 0.3391], ["H", 0.3333, 0.5, 0.3391], ["H", 0.5, 0.8333, 0.3391], ["H", 0.6667, 0.6667, 0.3391], ["H", 0.6667, 0.1667, 0.3391], ["H", 0.8333, 0.5, 0.3391], ["H", 0.0, 0.8333, 0.3391], ["H", 1.0, 0.3333, 0.3391], ["Ga", 0.0018, 0.5017, 0.9994], ["Ga", 0.1742, 0.8384, 0.0014], ["Ga", 0.0025, 0.0044, 0.0022], ["Ga", 0.1706, 0.3369, 0.9996], ["Ga", 0.3448, 0.6654, 0.0004], ["Ga", 0.3326, 0.1748, 0.0002], ["Ga", 0.5128, 0.5073, 0.9996], ["Ga", 0.6692, 0.8426, 0.0006], ["Ga", 0.5017, 0.0073, 0.9991], ["Ga", 0.6715, 0.3394, 0.0025], ["Ga", 0.8402, 0.6736, 0.9973], ["Ga", 0.8407, 0.1723, 0.9979], ["N", 0.1732, 0.6679, 0.0125], ["N", 0.3367, 0.0076, 0.0136], ["N", 0.1671, 0.1707, 0.0149], ["N", 0.3414, 0.4996, 0.014], ["N", 0.5007, 0.8397, 0.0137], ["N", 0.5038, 0.3382, 0.0144], ["N", 0.6776, 0.6773, 0.013], ["N", 0.8361, 0.0062, 0.0141], ["N", 0.6726, 0.1704, 0.0131], ["N", 0.8402, 0.5097, 0.0133], ["N", 0.0043, 0.835, 0.0131], ["N", 0.0033, 0.3382, 0.0132], ["Ga", 0.1676, 0.6662, 0.0544], ["Ga", 0.3345, 0.0016, 0.0548], ["Ga", 0.1672, 0.1677, 0.0554], ["Ga", 0.3344, 0.4994, 0.0549], ["Ga", 0.4999, 0.8343, 0.0548], ["Ga", 0.5, 0.3341, 0.0552], ["Ga", 0.6685, 0.668, 0.0545], ["Ga", 0.8334, 0.0013, 0.055], ["Ga", 0.6679, 0.1665, 0.0545], ["Ga", 0.8349, 0.5023, 0.0548], ["Ga", 0.9998, 0.8327, 0.0548], ["Ga", 0.0001, 0.3334, 0.0544], ["N", 0.0, 0.5, 0.0686], ["N", 0.1667, 0.8333, 0.0686], ["N", 0.0, 0.0, 0.0686], ["N", 0.1667, 0.3333, 0.0686], ["N", 0.3333, 0.6667, 0.0686], ["N", 0.3333, 0.1667, 0.0686], ["N", 0.5, 0.5, 0.0686], ["N", 0.6667, 0.8333, 0.0686], ["N", 0.5, 0.0, 0.0686], ["N", 0.6667, 0.3333, 0.0686], ["N", 0.8333, 0.6667, 0.0686], ["N", 0.8333, 0.1667, 0.0686], ["Ga", 0.0, 0.5, 0.11], ["Ga", 0.1667, 0.8333, 0.11], ["Ga", 0.0, 0.0, 0.11], ["Ga", 0.1667, 0.3333, 0.11], ["Ga", 0.3333, 0.6667, 0.11], ["Ga", 0.3333, 0.1667, 0.11], ["Ga", 0.5, 0.5, 0.11], ["Ga", 0.6667, 0.8333, 0.11], ["Ga", 0.5, 0.0, 0.11], ["Ga", 0.6667, 0.3333, 0.11], ["Ga", 0.8333, 0.6667, 0.11], ["Ga", 0.8333, 0.1667, 0.11], ["N", 0.1667, 0.6667, 0.1236], ["N", 0.3333, 1.0, 0.1236], ["N", 0.1667, 0.1667, 0.1236], ["N", 0.3333, 0.5, 0.1236], ["N", 0.5, 0.8333, 0.1236], ["N", 0.5, 0.3333, 0.1236], ["N", 0.6667, 0.6667, 0.1236], ["N", 0.8333, 1.0, 0.1236], ["N", 0.6667, 0.1667, 0.1236], ["N", 0.8333, 0.5, 0.1236], ["N", 0.0, 0.8333, 0.1236], ["N", 1.0, 0.3333, 0.1236], ["Ga", 0.1667, 0.6667, 0.165], ["Ga", 0.3333, 1.0, 0.165], ["Ga", 0.1667, 0.1667, 0.165], ["Ga", 0.3333, 0.5, 0.165], ["Ga", 0.5, 0.8333, 0.165], ["Ga", 0.5, 0.3333, 0.165], ["Ga", 0.6667, 0.6667, 0.165], ["Ga", 0.8333, 1.0, 0.165], ["Ga", 0.6667, 0.1667, 0.165], ["Ga", 0.8333, 0.5, 0.165], ["Ga", 0.0, 0.8333, 0.165], ["Ga", 1.0, 0.3333, 0.165], ["N", 0.0, 0.5, 0.1786], ["N", 0.1667, 0.8333, 0.1786], ["N", 0.0, 0.0, 0.1786], ["N", 0.1667, 0.3333, 0.1786], ["N", 0.3333, 0.6667, 0.1786], ["N", 0.3333, 0.1667, 0.1786], ["N", 0.5, 0.5, 0.1786], ["N", 0.6667, 0.8333, 0.1786], ["N", 0.5, 0.0, 0.1786], ["N", 0.6667, 0.3333, 0.1786], ["N", 0.8333, 0.6667, 0.1786], ["N", 0.8333, 0.1667, 0.1786], ["Ga", 0.0, 0.5, 0.22], ["Ga", 0.1667, 0.8333, 0.22], ["Ga", 0.0, 0.0, 0.22], ["Ga", 0.1667, 0.3333, 0.22], ["Ga", 0.3333, 0.6667, 0.22], ["Ga", 0.3333, 0.1667, 0.22], ["Ga", 0.5, 0.5, 0.22], ["Ga", 0.6667, 0.8333, 0.22], ["Ga", 0.5, 0.0, 0.22], ["Ga", 0.6667, 0.3333, 0.22], ["Ga", 0.8333, 0.6667, 0.22], ["Ga", 0.8333, 0.1667, 0.22], ["N", 0.1667, 0.6667, 0.2336], ["N", 0.3333, 1.0, 0.2336], ["N", 0.1667, 0.1667, 0.2336], ["N", 0.3333, 0.5, 0.2336], ["N", 0.5, 0.8333, 0.2336], ["N", 0.5, 0.3333, 0.2336], ["N", 0.6667, 0.6667, 0.2336], ["N", 0.8333, 1.0, 0.2336], ["N", 0.6667, 0.1667, 0.2336], ["N", 0.8333, 0.5, 0.2336], ["N", 0.0, 0.8333, 0.2336], ["N", 1.0, 0.3333, 0.2336], ["H", 0.3333, 1.0, 0.2552], ["H", 0.1667, 0.1667, 0.2552], ["H", 0.3333, 0.5, 0.2552], ["H", 0.5, 0.8333, 0.2552], ["H", 0.6667, 0.6667, 0.2552], ["H", 0.6667, 0.1667, 0.2552], ["H", 0.8333, 0.5, 0.2552], ["H", 0.0, 0.8333, 0.2552], ["H", 1.0, 0.3333, 0.2552], ["O", 0.3254, 0.7492, 0.8494], ["In", 0.8569, 0.6987, 0.7144], ["Y", 0.1372, 0.3302, 0.8561], ["O", 0.6943, 0.3374, 0.7398], ["O", 0.8345, 0.1152, 0.7399], ["O", 0.072, 0.417, 0.7464], ["O", 0.8217, 0.0403, 0.8004], ["O", 0.0461, 0.4679, 0.8543], ["O", 0.4889, 0.922, 0.7376], ["O", 0.6833, 0.5149, 0.6913], ["O", 0.9735, 0.1317, 0.6839], ["Y", 0.3069, 0.958, 0.7154], ["O", 0.859, 0.6904, 0.9539], ["Y", 0.9798, 0.2295, 0.7737], ["O", 0.1852, 0.6861, 0.7931], ["O", 0.473, 0.3303, 0.9122], ["O", 0.6911, 0.2453, 0.9153], ["O", 0.3506, 0.3446, 0.6979], ["O", 0.2288, 0.9044, 0.7602], ["Y", 0.3964, 0.8538, 0.7793], ["In", 0.8081, 0.4693, 0.6598], ["O", 0.3992, 0.5417, 0.7452], ["O", 0.4976, 0.6339, 0.9068], ["O", 0.8339, 0.6545, 0.636], ["In", 0.4214, 0.7448, 0.8863], ["Y", 0.4142, 0.5181, 0.7895], ["O", 0.3209, 0.1678, 0.6335], ["Y", 0.8237, 0.474, 0.9322], ["O", 0.1883, 0.3137, 0.9024], ["Y", 0.9478, 0.0161, 0.72], ["O", 0.3326, 0.2033, 0.9621], ["O", 0.166, 0.3886, 0.8068], ["O", 0.8311, 0.8187, 0.6815], ["Y", 0.671, 0.1198, 0.715], ["O", 0.6777, 0.3638, 0.9643], ["O", 0.0795, 0.9069, 0.7042], ["In", 0.4892, 0.8282, 0.659], ["Y", 0.0244, 0.1586, 0.9335], ["O", 0.5868, 0.946, 0.8897], ["O", 0.9738, 0.6188, 0.6901], ["O", 0.8926, 0.6107, 0.752], ["O", 0.122, 0.0253, 0.908], ["O", 0.7636, 0.7997, 0.7402], ["O", 0.5248, 0.7527, 0.7828], ["In", 0.2222, 0.3902, 0.7235], ["O", 0.9979, 0.5131, 0.9592], ["O", 0.6502, 0.3569, 0.8396], ["O", 0.766, 0.1556, 0.8547], ["O", 0.8001, 0.8173, 0.8461], ["Y", 0.7137, 0.439, 0.7823], ["O", 0.0001, 0.0004, 0.9636], ["In", 0.0215, 0.859, 0.6591], ["O", 0.109, 0.8282, 0.8541], ["Y", 0.3608, 0.4413, 0.9359], ["Y", 0.6714, 0.0321, 0.9344], ["O", 0.6528, 0.8178, 0.6332], ["O", 0.3271, 0.3173, 0.8526], ["O", 0.4942, 0.9836, 0.6323], ["Y", 0.9254, 0.4543, 0.7242], ["O", 0.2223, 0.6882, 0.9045], ["O", 0.1843, 0.8351, 0.9615], ["In", 0.4369, 0.2496, 0.8291], ["Y", 0.2548, 0.1152, 0.7718], ["In", 0.7858, 0.9817, 0.8701], ["O", 0.4963, 0.0314, 0.8098], ["Y", 0.034, 0.9597, 0.8364], ["O", 0.1209, 0.18, 0.7485], ["O", 0.3484, 0.6375, 0.9616], ["O", 0.5115, 0.4978, 0.6324], ["O", 0.8206, 0.1469, 0.632], ["O", 0.5497, 0.5435, 0.9614], ["O", 0.331, 0.8169, 0.6864], ["O", 0.4462, 0.3275, 0.7882], ["O", 0.9997, 0.1118, 0.8574], ["O", 0.1622, 0.4669, 0.6864], ["In", 0.3259, 0.9326, 0.8422], ["O", 0.1673, 0.3325, 0.9611], ["In", 0.6605, 0.6522, 0.6582], ["Y", 0.5476, 0.7567, 0.725], ["O", 0.3891, 0.1585, 0.7381], ["In", 0.0447, 0.7528, 0.7809], ["In", 0.0791, 0.6483, 0.8726], ["O", 0.87, 0.5787, 0.888], ["In", 0.6391, 0.2185, 0.8738], ["O", 0.9876, 0.9016, 0.7911], ["In", 0.48, 0.1487, 0.6485], ["In", 0.5211, 0.3268, 0.7131], ["Y", 0.6841, 0.73, 0.935], ["In", 0.1955, 0.6645, 0.9468], ["O", 0.8474, 0.3284, 0.7925], ["O", 0.8243, 0.3161, 0.6881], ["O", 0.1574, 0.3354, 0.6319], ["Y", 0.7692, 0.5974, 0.8457], ["O", 0.9839, 0.4853, 0.6353], ["Y", 0.3342, 0.4463, 0.6593], ["O", 0.9763, 0.978, 0.6326], ["O", 0.5062, 0.0346, 0.9599], ["O", 0.8207, 0.9612, 0.9133], ["Y", 0.1636, 0.653, 0.6629], ["In", 0.8166, 0.9863, 0.6561], ["In", 0.2955, 0.1957, 0.8902], ["O", 0.5005, 0.143, 0.6911], ["O", 0.659, 0.3223, 0.633], ["In", 0.503, 0.2118, 0.9431], ["O", 0.9057, 0.5929, 0.8127], ["O", 0.1513, 0.814, 0.6356], ["Y", 0.7498, 0.8203, 0.7894], ["O", 0.4204, 0.1148, 0.8675], ["O", 0.6581, 0.9491, 0.6885], ["O", 0.4979, 0.6564, 0.6826], ["O", 0.3291, 0.6514, 0.635], ["O", 0.6514, 0.5916, 0.803], ["In", 0.0537, 0.8817, 0.9397], ["Y", 0.9835, 0.3013, 0.6592], ["In", 0.0449, 0.497, 0.8107], ["O", 0.8556, 0.1723, 0.9587], ["O", 0.2563, 0.0572, 0.8184], ["O", 0.6553, 0.8611, 0.9622], ["In", 0.7117, 0.1348, 0.8127]]}, "structure_after_r2scan": {"lattice_angstrom": [[9.567, 5.524, 0.0], [-9.567, 5.524, 0.0], [0.0, 0.0, 47.212]], "sites_fractional": [["Ga", 0.9949, 0.4949, 0.5952], ["Ga", 0.1637, 0.8306, 0.596], ["Ga", 0.9956, 0.9964, 0.5938], ["Ga", 0.1613, 0.3288, 0.5936], ["Ga", 0.3296, 0.6597, 0.5952], ["Ga", 0.3256, 0.1641, 0.5948], ["Ga", 0.4994, 0.4956, 0.5936], ["Ga", 0.6626, 0.8283, 0.5933], ["Ga", 0.4961, 0.9931, 0.593], ["Ga", 0.6629, 0.3299, 0.5935], ["Ga", 0.8324, 0.6635, 0.5955], ["Ga", 0.8268, 0.1607, 0.5934], ["N", 0.1633, 0.6627, 0.5821], ["N", 0.3287, 0.9961, 0.5813], ["N", 0.1607, 0.1625, 0.5803], ["N", 0.3315, 0.4961, 0.5807], ["N", 0.4951, 0.826, 0.5806], ["N", 0.4959, 0.3284, 0.5803], ["N", 0.6672, 0.6638, 0.5809], ["N", 0.8285, 0.9948, 0.5801], ["N", 0.6615, 0.1626, 0.5802], ["N", 0.8307, 0.4976, 0.5812], ["N", 0.9978, 0.8291, 0.5813], ["N", 0.9943, 0.3301, 0.5806], ["Ga", 0.1663, 0.6664, 0.5402], ["Ga", 0.3322, 0.9995, 0.5398], ["Ga", 0.1662, 0.1663, 0.5393], ["Ga", 0.3332, 0.4998, 0.5395], ["Ga", 0.4991, 0.8321, 0.5392], ["Ga", 0.4992, 0.3324, 0.5393], ["Ga", 0.6673, 0.6663, 0.5395], ["Ga", 0.833, 0.9995, 0.5391], ["Ga", 0.6661, 0.1664, 0.5391], ["Ga", 0.8333, 0.5001, 0.5397], ["Ga", 0.9999, 0.8326, 0.5398], ["Ga", 0.9994, 0.3333, 0.5394], ["N", 0.0, 0.5, 0.5257], ["N", 0.1667, 0.8333, 0.5257], ["N", 0.0, 0.0, 0.5257], ["N", 0.1667, 0.3333, 0.5257], ["N", 0.3333, 0.6667, 0.5257], ["N", 0.3333, 0.1667, 0.5257], ["N", 0.5, 0.5, 0.5257], ["N", 0.6667, 0.8333, 0.5257], ["N", 0.5, 0.0, 0.5257], ["N", 0.6667, 0.3333, 0.5257], ["N", 0.8333, 0.6667, 0.5257], ["N", 0.8333, 0.1667, 0.5257], ["Ga", 0.0, 0.5, 0.4843], ["Ga", 0.1667, 0.8333, 0.4843], ["Ga", 0.0, 0.0, 0.4843], ["Ga", 0.1667, 0.3333, 0.4843], ["Ga", 0.3333, 0.6667, 0.4843], ["Ga", 0.3333, 0.1667, 0.4843], ["Ga", 0.5, 0.5, 0.4843], ["Ga", 0.6667, 0.8333, 0.4843], ["Ga", 0.5, 0.0, 0.4843], ["Ga", 0.6667, 0.3333, 0.4843], ["Ga", 0.8333, 0.6667, 0.4843], ["Ga", 0.8333, 0.1667, 0.4843], ["N", 0.1667, 0.6667, 0.4707], ["N", 0.3333, 1.0, 0.4707], ["N", 0.1667, 0.1667, 0.4707], ["N", 0.3333, 0.5, 0.4707], ["N", 0.5, 0.8333, 0.4707], ["N", 0.5, 0.3333, 0.4707], ["N", 0.6667, 0.6667, 0.4707], ["N", 0.8333, 1.0, 0.4707], ["N", 0.6667, 0.1667, 0.4707], ["N", 0.8333, 0.5, 0.4707], ["N", 0.0, 0.8333, 0.4707], ["N", 1.0, 0.3333, 0.4707], ["Ga", 0.1667, 0.6667, 0.4293], ["Ga", 0.3333, 1.0, 0.4293], ["Ga", 0.1667, 0.1667, 0.4293], ["Ga", 0.3333, 0.5, 0.4293], ["Ga", 0.5, 0.8333, 0.4293], ["Ga", 0.5, 0.3333, 0.4293], ["Ga", 0.6667, 0.6667, 0.4293], ["Ga", 0.8333, 1.0, 0.4293], ["Ga", 0.6667, 0.1667, 0.4293], ["Ga", 0.8333, 0.5, 0.4293], ["Ga", 0.0, 0.8333, 0.4293], ["Ga", 1.0, 0.3333, 0.4293], ["N", 0.0, 0.5, 0.4157], ["N", 0.1667, 0.8333, 0.4157], ["N", 0.0, 0.0, 0.4157], ["N", 0.1667, 0.3333, 0.4157], ["N", 0.3333, 0.6667, 0.4157], ["N", 0.3333, 0.1667, 0.4157], ["N", 0.5, 0.5, 0.4157], ["N", 0.6667, 0.8333, 0.4157], ["N", 0.5, 0.0, 0.4157], ["N", 0.6667, 0.3333, 0.4157], ["N", 0.8333, 0.6667, 0.4157], ["N", 0.8333, 0.1667, 0.4157], ["Ga", 0.0, 0.5, 0.3742], ["Ga", 0.1667, 0.8333, 0.3742], ["Ga", 0.0, 0.0, 0.3742], ["Ga", 0.1667, 0.3333, 0.3742], ["Ga", 0.3333, 0.6667, 0.3742], ["Ga", 0.3333, 0.1667, 0.3742], ["Ga", 0.5, 0.5, 0.3742], ["Ga", 0.6667, 0.8333, 0.3742], ["Ga", 0.5, 0.0, 0.3742], ["Ga", 0.6667, 0.3333, 0.3742], ["Ga", 0.8333, 0.6667, 0.3742], ["Ga", 0.8333, 0.1667, 0.3742], ["N", 0.1667, 0.6667, 0.3607], ["N", 0.3333, 1.0, 0.3607], ["N", 0.1667, 0.1667, 0.3607], ["N", 0.3333, 0.5, 0.3607], ["N", 0.5, 0.8333, 0.3607], ["N", 0.5, 0.3333, 0.3607], ["N", 0.6667, 0.6667, 0.3607], ["N", 0.8333, 1.0, 0.3607], ["N", 0.6667, 0.1667, 0.3607], ["N", 0.8333, 0.5, 0.3607], ["N", 0.0, 0.8333, 0.3607], ["N", 1.0, 0.3333, 0.3607], ["H", 0.3333, 1.0, 0.3391], ["H", 0.1667, 0.1667, 0.3391], ["H", 0.3333, 0.5, 0.3391], ["H", 0.5, 0.8333, 0.3391], ["H", 0.6667, 0.6667, 0.3391], ["H", 0.6667, 0.1667, 0.3391], ["H", 0.8333, 0.5, 0.3391], ["H", 0.0, 0.8333, 0.3391], ["H", 1.0, 0.3333, 0.3391], ["Ga", 0.9988, 0.4997, 0.9995], ["Ga", 0.1698, 0.8343, 0.0029], ["Ga", 0.9984, 0.0021, 0.001], ["Ga", 0.1712, 0.3357, 0.9993], ["Ga", 0.3401, 0.6652, 0.0003], ["Ga", 0.3309, 0.1682, 0.0017], ["Ga", 0.5105, 0.5092, 0.9989], ["Ga", 0.6668, 0.8417, 0.0007], ["Ga", 0.4998, 0.0061, 0.9988], ["Ga", 0.6695, 0.3384, 0.0027], ["Ga", 0.8365, 0.6709, 0.997], ["Ga", 0.8392, 0.1719, 0.998], ["N", 0.1693, 0.6647, 0.0129], ["N", 0.3353, 0.0029, 0.0145], ["N", 0.1653, 0.1679, 0.0143], ["N", 0.3394, 0.5001, 0.0137], ["N", 0.4981, 0.8383, 0.0134], ["N", 0.4997, 0.337, 0.0137], ["N", 0.6747, 0.6763, 0.0131], ["N", 0.8348, 0.0058, 0.0139], ["N", 0.6709, 0.1694, 0.013], ["N", 0.8381, 0.5075, 0.0136], ["N", 0.0011, 0.8345, 0.0132], ["N", 0.0037, 0.3371, 0.0128], ["Ga", 0.167, 0.6655, 0.0549], ["Ga", 0.3345, 0.0008, 0.0555], ["Ga", 0.1663, 0.1671, 0.0552], ["Ga", 0.3342, 0.4994, 0.0547], ["Ga", 0.4996, 0.8343, 0.0548], ["Ga", 0.4995, 0.3344, 0.055], ["Ga", 0.6683, 0.668, 0.0544], ["Ga", 0.8335, 0.0013, 0.0549], ["Ga", 0.6676, 0.1663, 0.0546], ["Ga", 0.8348, 0.5023, 0.0549], ["Ga", 0.9988, 0.8328, 0.0548], ["Ga", 0.0003, 0.3334, 0.0544], ["N", 0.0, 0.5, 0.0686], ["N", 0.1667, 0.8333, 0.0686], ["N", 0.0, 0.0, 0.0686], ["N", 0.1667, 0.3333, 0.0686], ["N", 0.3333, 0.6667, 0.0686], ["N", 0.3333, 0.1667, 0.0686], ["N", 0.5, 0.5, 0.0686], ["N", 0.6667, 0.8333, 0.0686], ["N", 0.5, 0.0, 0.0686], ["N", 0.6667, 0.3333, 0.0686], ["N", 0.8333, 0.6667, 0.0686], ["N", 0.8333, 0.1667, 0.0686], ["Ga", 0.0, 0.5, 0.11], ["Ga", 0.1667, 0.8333, 0.11], ["Ga", 0.0, 0.0, 0.11], ["Ga", 0.1667, 0.3333, 0.11], ["Ga", 0.3333, 0.6667, 0.11], ["Ga", 0.3333, 0.1667, 0.11], ["Ga", 0.5, 0.5, 0.11], ["Ga", 0.6667, 0.8333, 0.11], ["Ga", 0.5, 0.0, 0.11], ["Ga", 0.6667, 0.3333, 0.11], ["Ga", 0.8333, 0.6667, 0.11], ["Ga", 0.8333, 0.1667, 0.11], ["N", 0.1667, 0.6667, 0.1236], ["N", 0.3333, 1.0, 0.1236], ["N", 0.1667, 0.1667, 0.1236], ["N", 0.3333, 0.5, 0.1236], ["N", 0.5, 0.8333, 0.1236], ["N", 0.5, 0.3333, 0.1236], ["N", 0.6667, 0.6667, 0.1236], ["N", 0.8333, 1.0, 0.1236], ["N", 0.6667, 0.1667, 0.1236], ["N", 0.8333, 0.5, 0.1236], ["N", 0.0, 0.8333, 0.1236], ["N", 1.0, 0.3333, 0.1236], ["Ga", 0.1667, 0.6667, 0.165], ["Ga", 0.3333, 1.0, 0.165], ["Ga", 0.1667, 0.1667, 0.165], ["Ga", 0.3333, 0.5, 0.165], ["Ga", 0.5, 0.8333, 0.165], ["Ga", 0.5, 0.3333, 0.165], ["Ga", 0.6667, 0.6667, 0.165], ["Ga", 0.8333, 1.0, 0.165], ["Ga", 0.6667, 0.1667, 0.165], ["Ga", 0.8333, 0.5, 0.165], ["Ga", 0.0, 0.8333, 0.165], ["Ga", 1.0, 0.3333, 0.165], ["N", 0.0, 0.5, 0.1786], ["N", 0.1667, 0.8333, 0.1786], ["N", 0.0, 0.0, 0.1786], ["N", 0.1667, 0.3333, 0.1786], ["N", 0.3333, 0.6667, 0.1786], ["N", 0.3333, 0.1667, 0.1786], ["N", 0.5, 0.5, 0.1786], ["N", 0.6667, 0.8333, 0.1786], ["N", 0.5, 0.0, 0.1786], ["N", 0.6667, 0.3333, 0.1786], ["N", 0.8333, 0.6667, 0.1786], ["N", 0.8333, 0.1667, 0.1786], ["Ga", 0.0, 0.5, 0.22], ["Ga", 0.1667, 0.8333, 0.22], ["Ga", 0.0, 0.0, 0.22], ["Ga", 0.1667, 0.3333, 0.22], ["Ga", 0.3333, 0.6667, 0.22], ["Ga", 0.3333, 0.1667, 0.22], ["Ga", 0.5, 0.5, 0.22], ["Ga", 0.6667, 0.8333, 0.22], ["Ga", 0.5, 0.0, 0.22], ["Ga", 0.6667, 0.3333, 0.22], ["Ga", 0.8333, 0.6667, 0.22], ["Ga", 0.8333, 0.1667, 0.22], ["N", 0.1667, 0.6667, 0.2336], ["N", 0.3333, 1.0, 0.2336], ["N", 0.1667, 0.1667, 0.2336], ["N", 0.3333, 0.5, 0.2336], ["N", 0.5, 0.8333, 0.2336], ["N", 0.5, 0.3333, 0.2336], ["N", 0.6667, 0.6667, 0.2336], ["N", 0.8333, 1.0, 0.2336], ["N", 0.6667, 0.1667, 0.2336], ["N", 0.8333, 0.5, 0.2336], ["N", 0.0, 0.8333, 0.2336], ["N", 1.0, 0.3333, 0.2336], ["H", 0.3333, 1.0, 0.2552], ["H", 0.1667, 0.1667, 0.2552], ["H", 0.3333, 0.5, 0.2552], ["H", 0.5, 0.8333, 0.2552], ["H", 0.6667, 0.6667, 0.2552], ["H", 0.6667, 0.1667, 0.2552], ["H", 0.8333, 0.5, 0.2552], ["H", 0.0, 0.8333, 0.2552], ["H", 1.0, 0.3333, 0.2552], ["O", 0.3424, 0.7721, 0.8476], ["In", 0.8537, 0.7009, 0.7142], ["Y", 0.1343, 0.3421, 0.855], ["O", 0.688, 0.3393, 0.7398], ["O", 0.8329, 0.1237, 0.7393], ["O", 0.0691, 0.4212, 0.7461], ["O", 0.8156, 0.0451, 0.7998], ["O", 0.0501, 0.4842, 0.8537], ["O", 0.4845, 0.9246, 0.738], ["O", 0.6804, 0.5161, 0.6911], ["O", 0.9712, 0.1319, 0.6836], ["Y", 0.3017, 0.9585, 0.7152], ["O", 0.8367, 0.6724, 0.9567], ["Y", 0.9779, 0.2343, 0.7735], ["O", 0.1807, 0.6919, 0.7927], ["O", 0.4619, 0.346, 0.9157], ["O", 0.6834, 0.2534, 0.915], ["O", 0.3469, 0.3468, 0.6979], ["O", 0.2253, 0.9085, 0.7603], ["Y", 0.3939, 0.8593, 0.7801], ["In", 0.8067, 0.471, 0.6596], ["O", 0.3965, 0.5453, 0.7452], ["O", 0.511, 0.6678, 0.9068], ["O", 0.8318, 0.6556, 0.636], ["In", 0.427, 0.7689, 0.8855], ["Y", 0.4094, 0.5219, 0.7895], ["O", 0.3178, 0.1657, 0.6334], ["Y", 0.8189, 0.4873, 0.9334], ["O", 0.1838, 0.3373, 0.9011], ["Y", 0.9422, 0.0183, 0.72], ["O", 0.316, 0.1512, 0.9626], ["O", 0.1599, 0.3932, 0.8061], ["O", 0.8278, 0.82, 0.6813], ["Y", 0.6649, 0.1208, 0.7148], ["O", 0.6715, 0.3629, 0.9647], ["O", 0.0749, 0.9069, 0.7045], ["In", 0.4863, 0.8285, 0.6589], ["Y", 0.0228, 0.1685, 0.9324], ["O", 0.5855, 0.9769, 0.8882], ["O", 0.9707, 0.6188, 0.6903], ["O", 0.8871, 0.6125, 0.7518], ["O", 0.1363, 0.0559, 0.9071], ["O", 0.7578, 0.8024, 0.74], ["O", 0.5188, 0.7552, 0.7833], ["In", 0.2195, 0.394, 0.7233], ["O", 0.992, 0.5081, 0.959], ["O", 0.6484, 0.3578, 0.8386], ["O", 0.7775, 0.1714, 0.8531], ["O", 0.7946, 0.8235, 0.8448], ["Y", 0.709, 0.4431, 0.7817], ["O", 0.9945, 0.9982, 0.9618], ["In", 0.0195, 0.8611, 0.659], ["O", 0.1062, 0.8337, 0.8534], ["Y", 0.3612, 0.476, 0.9341], ["Y", 0.6711, 0.0395, 0.9346], ["O", 0.6505, 0.8185, 0.6332], ["O", 0.338, 0.3474, 0.8514], ["O", 0.4918, 0.9835, 0.6322], ["Y", 0.9185, 0.4531, 0.7244], ["O", 0.2239, 0.7075, 0.9036], ["O", 0.1752, 0.8273, 0.9633], ["In", 0.4358, 0.2605, 0.8286], ["Y", 0.2527, 0.1201, 0.7712], ["In", 0.789, 0.9942, 0.8686], ["O", 0.4938, 0.0432, 0.8096], ["Y", 0.0283, 0.9625, 0.8356], ["O", 0.117, 0.1828, 0.7483], ["O", 0.3374, 0.6413, 0.9612], ["O", 0.5077, 0.4981, 0.6324], ["O", 0.8192, 0.1483, 0.6319], ["O", 0.5406, 0.5514, 0.9609], ["O", 0.3286, 0.8169, 0.6868], ["O", 0.4427, 0.3325, 0.7872], ["O", 0.0055, 0.121, 0.8567], ["O", 0.1593, 0.4681, 0.6861], ["In", 0.3223, 0.945, 0.8425], ["O", 0.1795, 0.3292, 0.9606], ["In", 0.6576, 0.6528, 0.658], ["Y", 0.5417, 0.7591, 0.7246], ["O", 0.3851, 0.1595, 0.7377], ["In", 0.0392, 0.7575, 0.7802], ["In", 0.0673, 0.6551, 0.8737], ["O", 0.8609, 0.5844, 0.8879], ["In", 0.6317, 0.2044, 0.8735], ["O", 0.9825, 0.9069, 0.7903], ["In", 0.4792, 0.1497, 0.6483], ["In", 0.5165, 0.3283, 0.7126], ["Y", 0.703, 0.747, 0.9359], ["In", 0.1832, 0.6641, 0.9454], ["O", 0.8457, 0.3359, 0.7912], ["O", 0.8201, 0.3166, 0.688], ["O", 0.1544, 0.3353, 0.6319], ["Y", 0.7605, 0.5973, 0.845], ["O", 0.9824, 0.4862, 0.6352], ["Y", 0.3309, 0.4477, 0.6591], ["O", 0.9734, 0.9786, 0.6324], ["O", 0.5044, 0.0368, 0.9597], ["O", 0.818, 0.9765, 0.9117], ["Y", 0.1608, 0.6543, 0.6629], ["In", 0.8138, 0.9873, 0.6559], ["In", 0.3018, 0.2276, 0.8888], ["O", 0.4953, 0.1437, 0.691], ["O", 0.6574, 0.3238, 0.6329], ["In", 0.5046, 0.219, 0.942], ["O", 0.9004, 0.5985, 0.8124], ["O", 0.1487, 0.8146, 0.6356], ["Y", 0.7434, 0.8237, 0.7895], ["O", 0.4158, 0.1288, 0.8678], ["O", 0.6553, 0.951, 0.6886], ["O", 0.4951, 0.658, 0.6826], ["O", 0.3257, 0.6516, 0.6349], ["O", 0.6462, 0.5947, 0.8029], ["In", 0.1506, 0.9735, 0.9439], ["Y", 0.9811, 0.3026, 0.6591], ["In", 0.0399, 0.5041, 0.8102], ["O", 0.8566, 0.1772, 0.9586], ["O", 0.2521, 0.0689, 0.8186], ["O", 0.6598, 0.8696, 0.9624], ["In", 0.7095, 0.1446, 0.8118]]}, "definitions": "The barrier for holes is the channel's valence edge less the insulator's, and that for electrons is the insulator's conduction edge less the channel's. By our own rule, the glass's valence edge passes over one filled level for every 20 anions, which in oxides usually puts it 0.2 to 0.7 eV under the highest, and with nitrogen can put it further. Its conduction edge passes over up to as many empty levels that are spread over fewer than ten atoms.", "run_times": ["r²SCAN and HSE06 on the channel's crystal (4 atoms): 11 s on 16 vCPUs (Intel Xeon).", "melt, quench and vibrations of the glass with PET-MAD, 6 runs (105 atoms): 1,667 to 2,089 s each on 4 vCPUs (AMD EPYC).", "r²SCAN relaxation of the glass in the DFT code, 6 runs (105 atoms): 110 to 444 s each on 16 vCPUs (AMD EPYC, Intel Xeon).", "levels of the glass in the DFT code, once with HSE06 and twice with dielectric-dependent PBE0, 6 runs (105 atoms): 221 to 501 s each on 16 vCPUs (AMD EPYC, Intel Xeon).", "melt and quench of the insulator on the channel with PET-MAD, 10 runs (287 atoms): 706 to 2,665 s each on 16 vCPUs (AMD EPYC, Intel Xeon).", "r²SCAN relaxation of the stack in the DFT code, 10 runs (377 atoms): 378 to 695 s each on 16 vCPUs (AMD EPYC)."]}